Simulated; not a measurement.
{"material": "amorphous Hf₀.₈Al₀.₂O₁.₁₆N₀.₅ on 4H-SiC", "family": "amorphous insulators on GaN and silicon carbide", "design": {"channel": "4H-SiC", "host": "Hf", "guest": "Al", "share": 0.2, "nitrogen": 0.3}, "what": "one periodic stack of amorphous Hf₀.₈Al₀.₂O₁.₁₆N₀.₅ and 4H-SiC(0001), with two interfaces", "formula": "Al8Hf30C120H24N22O51Si120", "method": "Quenched from the melt with the learned potential PET-MAD, and partly relaxed in r²SCAN with the channel's inner planes held. The barriers use this stack's line-up, HSE06 edges for the channel, and dielectric-dependent PBE0 edges for the vibrating glass. The channel is two mirrored halves, whose backs are capped with hydrogen and face each other across a gap.", "check_against_measurements": {"summary": "Barriers for holes were compared with 18 photoemission values from three groups, mostly of simple oxides on GaN. A change of insulator within one group's values was 0.63 eV off, against 1.03 eV for predicting no change, but among the metal oxides alone it was hardly better than predicting no change. Barriers for electrons failed the same check (1.6 eV off, no better than no change), and oxynitrides, the interface's own dipole and the other properties are unchecked.", "properties": {"barrier for holes": {"bar": "missed, with an error in a change of 0.63 eV, where 0.5 was allowed and predicting no change gives 1.03", "least_change_taken_as_resolved": "0.65 eV"}}, "failed": {"barrier for electrons": "an error in a change of 1.63 eV, against a bar of 0.50 and 1.60 for predicting no change"}}, "known_limit": "Against 12 measured cases on GaN and SiC, ten of this method's conduction edges were within about 0.8 eV, as often high as low. MgO's was about 3 eV too low, and that of an oxide of Al and Ti 1.5 eV too high. So a change in the barrier for electrons between insulators was no better than predicting none.", "caveats": ["By our own rule, a cell is partly crystallised if its cations' strongest Bragg peak is over half a perfect crystal's. Glassy ones have 0.15 to 0.4 of it, and some lie between.", "The hybrid's gaps of these glasses can miss those of real films by about 2 eV either way. Silica's is 9.9 eV against a measured 8.9 (Afanas'ev and Stesmans, 2000), and MgO's barriers on GaN are 2.3 eV for holes and 0.1 for electrons, against a measured 1.2 and 2.8 (Supardan and colleagues, 2019)."], "against_photoemission": "This very pair wasn't compared. In the check's HfO₂ on 4H-SiC, the insulator's conduction edge over the channel's valence edge is 0.23 eV above one group's measured value, and the barrier for holes is 0.57 eV above one group's measured value. Nitrogen moves the valence edge, and this design may miss by another amount.", "quench_ps": 13.8, "partly_crystallised": false, "strongest_bragg_peak_of_the_cations": 0.296, "barriers_ev": {"electrons": 0.356, "holes": 0.828}, "r2scan_gap_at_one_k_point_ev": 2.092, "largest_force_left_ev_angstrom": 0.074, "structure_from_learned_potential": {"lattice_angstrom": [[9.228, 5.328, 0.0], [-9.228, 5.328, 0.0], [0.0, 0.0, 43.631]], "sites_fractional": [["Si", 0.9982, 0.5002, 0.6272], ["Si", 0.1685, 0.8344, 0.6283], ["Si", 0.9956, 0.9948, 0.6264], ["Si", 0.1664, 0.333, 0.6285], ["Si", 0.332, 0.6635, 0.6285], ["Si", 0.3296, 0.1639, 0.6287], ["Si", 0.4966, 0.4973, 0.6288], ["Si", 0.6667, 0.8303, 0.6264], ["Si", 0.4994, 0.0006, 0.6291], ["Si", 0.6623, 0.3287, 0.6271], ["Si", 0.8314, 0.6621, 0.627], ["Si", 0.832, 0.164, 0.6291], ["C", 0.1666, 0.6667, 0.6139], ["C", 0.3329, 0.0003, 0.614], ["C", 0.1633, 0.1642, 0.6143], ["C", 0.3314, 0.4979, 0.6136], ["C", 0.4992, 0.8319, 0.6144], ["C", 0.4955, 0.3305, 0.6142], ["C", 0.6648, 0.6629, 0.6136], ["C", 0.8317, 0.9981, 0.6132], ["C", 0.6662, 0.1641, 0.6138], ["C", 0.8307, 0.4969, 0.6132], ["C", 0.9996, 0.8303, 0.6136], ["C", 0.999, 0.3324, 0.6147], ["Si", 0.1669, 0.6669, 0.5704], ["Si", 0.3334, 0.0003, 0.5705], ["Si", 0.1663, 0.1664, 0.5705], ["Si", 0.3329, 0.4997, 0.5704], ["Si", 0.4998, 0.8331, 0.5706], ["Si", 0.4988, 0.3326, 0.5706], ["Si", 0.6659, 0.6657, 0.5701], ["Si", 0.8329, 0.9999, 0.57], ["Si", 0.6666, 0.166, 0.5706], ["Si", 0.8329, 0.4995, 0.57], ["Si", 0.0002, 0.8328, 0.5701], ["Si", 0.9998, 0.3332, 0.5707], ["C", 0.1667, 0.5, 0.5561], ["C", 0.3333, 0.8333, 0.5561], ["C", 0.1667, 1.0, 0.5561], ["C", 0.3333, 0.3333, 0.5561], ["C", 0.5, 0.6667, 0.5561], ["C", 0.5, 0.1667, 0.5561], ["C", 0.6667, 0.5, 0.5561], ["C", 0.8333, 0.8333, 0.5561], ["C", 0.6667, 1.0, 0.5561], ["C", 0.8333, 0.3333, 0.5561], ["C", 0.0, 0.6667, 0.5561], ["C", 0.0, 0.1667, 0.5561], ["Si", 0.1667, 0.5, 0.5127], ["Si", 0.3333, 0.8333, 0.5127], ["Si", 0.1667, 1.0, 0.5127], ["Si", 0.3333, 0.3333, 0.5127], ["Si", 0.5, 0.6667, 0.5127], ["Si", 0.5, 0.1667, 0.5127], ["Si", 0.6667, 0.5, 0.5127], ["Si", 0.8333, 0.8333, 0.5127], ["Si", 0.6667, 1.0, 0.5127], ["Si", 0.8333, 0.3333, 0.5127], ["Si", 0.0, 0.6667, 0.5127], ["Si", 0.0, 0.1667, 0.5127], ["C", 0.1667, 0.6667, 0.4982], ["C", 0.3333, 0.0, 0.4982], ["C", 0.1667, 0.1667, 0.4982], ["C", 0.3333, 0.5, 0.4982], ["C", 0.5, 0.8333, 0.4982], ["C", 0.5, 0.3333, 0.4982], ["C", 0.6667, 0.6667, 0.4982], ["C", 0.8333, 0.0, 0.4982], ["C", 0.6667, 0.1667, 0.4982], ["C", 0.8333, 0.5, 0.4982], ["C", 0.0, 0.8333, 0.4982], ["C", 0.0, 0.3333, 0.4982], ["Si", 0.1667, 0.6667, 0.455], ["Si", 0.3333, 0.0, 0.455], ["Si", 0.1667, 0.1667, 0.455], ["Si", 0.3333, 0.5, 0.455], ["Si", 0.5, 0.8333, 0.455], ["Si", 0.5, 0.3333, 0.455], ["Si", 0.6667, 0.6667, 0.455], ["Si", 0.8333, 0.0, 0.455], ["Si", 0.6667, 0.1667, 0.455], ["Si", 0.8333, 0.5, 0.455], ["Si", 0.0, 0.8333, 0.455], ["Si", 0.0, 0.3333, 0.455], ["C", 1.0, 0.5, 0.4407], ["C", 0.1667, 0.8333, 0.4407], ["C", 0.0, 0.0, 0.4407], ["C", 0.1667, 0.3333, 0.4407], ["C", 0.3333, 0.6667, 0.4407], ["C", 0.3333, 0.1667, 0.4407], ["C", 0.5, 0.5, 0.4407], ["C", 0.6667, 0.8333, 0.4407], ["C", 0.5, 1.0, 0.4407], ["C", 0.6667, 0.3333, 0.4407], ["C", 0.8333, 0.6667, 0.4407], ["C", 0.8333, 0.1667, 0.4407], ["Si", 1.0, 0.5, 0.3973], ["Si", 0.1667, 0.8333, 0.3973], ["Si", 0.0, 0.0, 0.3973], ["Si", 0.1667, 0.3333, 0.3973], ["Si", 0.3333, 0.6667, 0.3973], ["Si", 0.3333, 0.1667, 0.3973], ["Si", 0.5, 0.5, 0.3973], ["Si", 0.6667, 0.8333, 0.3973], ["Si", 0.5, 1.0, 0.3973], ["Si", 0.6667, 0.3333, 0.3973], ["Si", 0.8333, 0.6667, 0.3973], ["Si", 0.8333, 0.1667, 0.3973], ["C", 0.1667, 0.6667, 0.3828], ["C", 0.3333, 0.0, 0.3828], ["C", 0.1667, 0.1667, 0.3828], ["C", 0.3333, 0.5, 0.3828], ["C", 0.5, 0.8333, 0.3828], ["C", 0.5, 0.3333, 0.3828], ["C", 0.6667, 0.6667, 0.3828], ["C", 0.8333, 0.0, 0.3828], ["C", 0.6667, 0.1667, 0.3828], ["C", 0.8333, 0.5, 0.3828], ["C", 0.0, 0.8333, 0.3828], ["C", 0.0, 0.3333, 0.3828], ["H", 0.1667, 0.6667, 0.3583], ["H", 0.3333, 0.0, 0.3583], ["H", 0.1667, 0.1667, 0.3583], ["H", 0.3333, 0.5, 0.3583], ["H", 0.5, 0.8333, 0.3583], ["H", 0.5, 0.3333, 0.3583], ["H", 0.6667, 0.6667, 0.3583], ["H", 0.8333, 0.0, 0.3583], ["H", 0.6667, 0.1667, 0.3583], ["H", 0.8333, 0.5, 0.3583], ["H", 0.0, 0.8333, 0.3583], ["H", 0.0, 0.3333, 0.3583], ["Si", 0.0012, 0.5071, 0.9967], ["Si", 0.1674, 0.8391, 0.0004], ["Si", 0.0026, 0.0107, 0.999], ["Si", 0.1707, 0.3413, 0.9996], ["Si", 0.3328, 0.6717, 0.997], ["Si", 0.3348, 0.1768, 0.0009], ["Si", 0.504, 0.5046, 0.9987], ["Si", 0.6656, 0.8381, 0.9983], ["Si", 0.5019, 0.0033, 0.0008], ["Si", 0.6676, 0.3406, 0.0011], ["Si", 0.8363, 0.6763, 0.9998], ["Si", 0.8344, 0.1715, 0.999], ["C", 0.1669, 0.6709, 0.0128], ["C", 0.3347, 0.0064, 0.0137], ["C", 0.1685, 0.1747, 0.0147], ["C", 0.337, 0.5073, 0.0131], ["C", 0.4983, 0.8357, 0.0139], ["C", 0.5022, 0.3394, 0.0148], ["C", 0.6672, 0.6716, 0.0141], ["C", 0.833, 0.0048, 0.0134], ["C", 0.6679, 0.1719, 0.0139], ["C", 0.8361, 0.5061, 0.0136], ["C", 0.0036, 0.8422, 0.0144], ["C", 0.0018, 0.3398, 0.0127], ["Si", 0.1665, 0.6669, 0.057], ["Si", 0.3332, 0.0008, 0.0577], ["Si", 0.1668, 0.1681, 0.0578], ["Si", 0.3344, 0.5018, 0.057], ["Si", 0.4993, 0.8329, 0.0573], ["Si", 0.5004, 0.3348, 0.058], ["Si", 0.6664, 0.6675, 0.0573], ["Si", 0.8332, 0.0005, 0.0571], ["Si", 0.667, 0.1673, 0.0577], ["Si", 0.8343, 0.5012, 0.0573], ["Si", 0.0006, 0.8349, 0.0576], ["Si", 0.0004, 0.3346, 0.0569], ["C", 0.1667, 0.5, 0.072], ["C", 0.3333, 0.8333, 0.072], ["C", 0.1667, 1.0, 0.072], ["C", 0.3333, 0.3333, 0.072], ["C", 0.5, 0.6667, 0.072], ["C", 0.5, 0.1667, 0.072], ["C", 0.6667, 0.5, 0.072], ["C", 0.8333, 0.8333, 0.072], ["C", 0.6667, 1.0, 0.072], ["C", 0.8333, 0.3333, 0.072], ["C", 0.0, 0.6667, 0.072], ["C", 0.0, 0.1667, 0.072], ["Si", 0.1667, 0.5, 0.1154], ["Si", 0.3333, 0.8333, 0.1154], ["Si", 0.1667, 1.0, 0.1154], ["Si", 0.3333, 0.3333, 0.1154], ["Si", 0.5, 0.6667, 0.1154], ["Si", 0.5, 0.1667, 0.1154], ["Si", 0.6667, 0.5, 0.1154], ["Si", 0.8333, 0.8333, 0.1154], ["Si", 0.6667, 1.0, 0.1154], ["Si", 0.8333, 0.3333, 0.1154], ["Si", 0.0, 0.6667, 0.1154], ["Si", 0.0, 0.1667, 0.1154], ["C", 0.1667, 0.6667, 0.1299], ["C", 0.3333, 0.0, 0.1299], ["C", 0.1667, 0.1667, 0.1299], ["C", 0.3333, 0.5, 0.1299], ["C", 0.5, 0.8333, 0.1299], ["C", 0.5, 0.3333, 0.1299], ["C", 0.6667, 0.6667, 0.1299], ["C", 0.8333, 0.0, 0.1299], ["C", 0.6667, 0.1667, 0.1299], ["C", 0.8333, 0.5, 0.1299], ["C", 0.0, 0.8333, 0.1299], ["C", 0.0, 0.3333, 0.1299], ["Si", 0.1667, 0.6667, 0.1731], ["Si", 0.3333, 0.0, 0.1731], ["Si", 0.1667, 0.1667, 0.1731], ["Si", 0.3333, 0.5, 0.1731], ["Si", 0.5, 0.8333, 0.1731], ["Si", 0.5, 0.3333, 0.1731], ["Si", 0.6667, 0.6667, 0.1731], ["Si", 0.8333, 0.0, 0.1731], ["Si", 0.6667, 0.1667, 0.1731], ["Si", 0.8333, 0.5, 0.1731], ["Si", 0.0, 0.8333, 0.1731], ["Si", 0.0, 0.3333, 0.1731], ["C", 1.0, 0.5, 0.1874], ["C", 0.1667, 0.8333, 0.1874], ["C", 0.0, 0.0, 0.1874], ["C", 0.1667, 0.3333, 0.1874], ["C", 0.3333, 0.6667, 0.1874], ["C", 0.3333, 0.1667, 0.1874], ["C", 0.5, 0.5, 0.1874], ["C", 0.6667, 0.8333, 0.1874], ["C", 0.5, 1.0, 0.1874], ["C", 0.6667, 0.3333, 0.1874], ["C", 0.8333, 0.6667, 0.1874], ["C", 0.8333, 0.1667, 0.1874], ["Si", 1.0, 0.5, 0.2308], ["Si", 0.1667, 0.8333, 0.2308], ["Si", 0.0, 0.0, 0.2308], ["Si", 0.1667, 0.3333, 0.2308], ["Si", 0.3333, 0.6667, 0.2308], ["Si", 0.3333, 0.1667, 0.2308], ["Si", 0.5, 0.5, 0.2308], ["Si", 0.6667, 0.8333, 0.2308], ["Si", 0.5, 1.0, 0.2308], ["Si", 0.6667, 0.3333, 0.2308], ["Si", 0.8333, 0.6667, 0.2308], ["Si", 0.8333, 0.1667, 0.2308], ["C", 0.1667, 0.6667, 0.2453], ["C", 0.3333, 0.0, 0.2453], ["C", 0.1667, 0.1667, 0.2453], ["C", 0.3333, 0.5, 0.2453], ["C", 0.5, 0.8333, 0.2453], ["C", 0.5, 0.3333, 0.2453], ["C", 0.6667, 0.6667, 0.2453], ["C", 0.8333, 0.0, 0.2453], ["C", 0.6667, 0.1667, 0.2453], ["C", 0.8333, 0.5, 0.2453], ["C", 0.0, 0.8333, 0.2453], ["C", 0.0, 0.3333, 0.2453], ["H", 0.1667, 0.6667, 0.2698], ["H", 0.3333, 0.0, 0.2698], ["H", 0.1667, 0.1667, 0.2698], ["H", 0.3333, 0.5, 0.2698], ["H", 0.5, 0.8333, 0.2698], ["H", 0.5, 0.3333, 0.2698], ["H", 0.6667, 0.6667, 0.2698], ["H", 0.8333, 0.0, 0.2698], ["H", 0.6667, 0.1667, 0.2698], ["H", 0.8333, 0.5, 0.2698], ["H", 0.0, 0.8333, 0.2698], ["H", 0.0, 0.3333, 0.2698], ["N", 0.3931, 0.8976, 0.7849], ["O", 0.3062, 0.3855, 0.9082], ["Hf", 0.347, 0.5288, 0.8712], ["O", 0.6997, 0.5131, 0.7238], ["Hf", 0.1598, 0.6597, 0.9265], ["N", 0.7497, 0.787, 0.8441], ["Hf", 0.38, 0.7172, 0.7603], ["Hf", 0.4578, 0.2894, 0.8235], ["Hf", 0.3539, 0.0364, 0.9364], ["N", 0.8447, 0.826, 0.7234], ["O", 0.8799, 0.5085, 0.7738], ["Al", 0.8322, 0.1594, 0.7059], ["O", 0.1657, 0.6093, 0.789], ["O", 0.679, 0.8275, 0.6653], ["N", 0.9688, 0.04, 0.7864], ["Hf", 0.5818, 0.6527, 0.8125], ["Hf", 0.7848, 0.4387, 0.8158], ["O", 0.8985, 0.1177, 0.843], ["O", 0.0349, 0.7324, 0.8995], ["Hf", 0.1503, 0.1934, 0.7625], ["N", 0.3384, 0.8756, 0.9065], ["Hf", 0.2756, 0.0019, 0.7674], ["O", 0.079, 0.3336, 0.7792], ["O", 0.9895, 0.1685, 0.8973], ["O", 0.0572, 0.9464, 0.852], ["N", 0.1889, 0.0397, 0.7274], ["Hf", 0.6779, 0.6811, 0.9359], ["O", 0.238, 0.8063, 0.8388], ["O", 0.5706, 0.018, 0.8392], ["O", 0.8126, 0.298, 0.8917], ["Hf", 0.2124, 0.9307, 0.8735], ["O", 0.8283, 0.1843, 0.9612], ["O", 0.6203, 0.4865, 0.8028], ["N", 0.3235, 0.6638, 0.9562], ["Hf", 0.5864, 0.0864, 0.7726], ["O", 0.9737, 0.1346, 0.7225], ["N", 0.1781, 0.4074, 0.842], ["O", 0.6605, 0.3306, 0.6641], ["O", 0.1763, 0.3297, 0.6666], ["Al", 0.8303, 0.8155, 0.6833], ["O", 0.9953, 0.5155, 0.6652], ["O", 0.5221, 0.2092, 0.9142], ["N", 0.8422, 0.8332, 0.905], ["N", 0.472, 0.1082, 0.7385], ["O", 0.6824, 0.9924, 0.7209], ["Hf", 0.8087, 0.9645, 0.8764], ["Al", 0.2102, 0.4794, 0.8047], ["O", 0.4961, 0.9974, 0.9625], ["Hf", 0.8327, 0.6682, 0.8766], ["O", 0.4779, 0.68, 0.7219], ["Hf", 0.3492, 0.5002, 0.6967], ["Hf", 0.5127, 0.853, 0.9301], ["O", 0.4798, 0.6648, 0.9087], ["O", 0.1456, 0.5167, 0.8951], ["O", 0.3362, 0.8319, 0.7178], ["Hf", 0.8474, 0.6661, 0.7485], ["Hf", 0.792, 0.9328, 0.7556], ["N", 0.4965, 0.0012, 0.6681], ["Hf", 0.524, 0.8519, 0.6914], ["Al", 0.4192, 0.8587, 0.8271], ["N", 0.0182, 0.0339, 0.9603], ["Hf", 0.367, 0.036, 0.6999], ["N", 0.9967, 0.5087, 0.9561], ["Hf", 0.825, 0.3354, 0.9374], ["Al", 0.9179, 0.1835, 0.8047], ["O", 0.1766, 0.838, 0.6665], ["Hf", 0.9368, 0.8662, 0.8156], ["Hf", 0.801, 0.4559, 0.6948], ["O", 0.9002, 0.3349, 0.8236], ["O", 0.1739, 0.845, 0.9611], ["O", 0.1891, 0.3538, 0.9613], ["N", 0.6495, 0.8367, 0.9596], ["O", 0.3109, 0.1524, 0.6671], ["O", 0.6454, 0.3358, 0.8514], ["O", 0.8305, 0.6653, 0.6651], ["N", 0.9233, 0.6432, 0.8326], ["N", 0.2955, 0.1792, 0.7896], ["Hf", 0.1632, 0.6723, 0.6926], ["O", 0.8378, 0.1557, 0.666], ["O", 0.0768, 0.8247, 0.7846], ["Hf", 0.592, 0.1512, 0.8735], ["O", 0.3419, 0.19, 0.963], ["O", 0.7919, 0.1308, 0.7741], ["O", 0.1938, 0.5462, 0.7265], ["O", 0.9926, 0.6266, 0.7215], ["Hf", 0.0019, 0.8615, 0.9365], ["Hf", 0.1388, 0.1885, 0.9283], ["N", 0.5035, 0.4936, 0.9583], ["N", 0.8433, 0.6955, 0.9615], ["O", 0.2612, 0.3216, 0.723], ["O", 0.4343, 0.7038, 0.8377], ["O", 0.9825, 0.9779, 0.6651], ["N", 0.6836, 0.5236, 0.9054], ["O", 0.7743, 0.7461, 0.7822], ["O", 0.6537, 0.9921, 0.8963], ["O", 0.4605, 0.4694, 0.8443], ["O", 0.3764, 0.5509, 0.7846], ["Al", 0.0981, 0.707, 0.8117], ["O", 0.5891, 0.8204, 0.7769], ["Hf", 0.9993, 0.4466, 0.7505], ["Hf", 0.9959, 0.3224, 0.8669], ["Hf", 0.1345, 0.1416, 0.695], ["N", 0.8505, 0.3257, 0.7196], ["N", 0.3305, 0.6586, 0.6682], ["O", 0.6663, 0.3447, 0.9621], ["O", 0.5937, 0.2394, 0.7974], ["Al", 0.3495, 0.5081, 0.9414], ["Al", 0.5597, 0.3803, 0.9329], ["N", 0.1899, 0.0391, 0.9112], ["O", 0.4865, 0.4979, 0.6662], ["O", 0.3866, 0.1158, 0.8554]]}, "structure_after_r2scan": {"lattice_angstrom": [[9.228, 5.328, 0.0], [-9.228, 5.328, 0.0], [0.0, 0.0, 43.631]], "sites_fractional": [["Si", 0.9976, 0.4979, 0.6275], ["Si", 0.1678, 0.8322, 0.6286], ["Si", 0.9952, 0.9926, 0.6268], ["Si", 0.1661, 0.3308, 0.6288], ["Si", 0.3317, 0.6609, 0.6289], ["Si", 0.3294, 0.1618, 0.6289], ["Si", 0.497, 0.4955, 0.629], ["Si", 0.6673, 0.8286, 0.6267], ["Si", 0.4998, 0.9989, 0.6296], ["Si", 0.6622, 0.3266, 0.6274], ["Si", 0.8313, 0.66, 0.6274], ["Si", 0.8318, 0.1619, 0.6295], ["C", 0.1662, 0.6647, 0.6141], ["C", 0.3327, 0.9983, 0.6142], ["C", 0.1629, 0.1621, 0.6145], ["C", 0.3315, 0.4959, 0.6138], ["C", 0.4996, 0.83, 0.6147], ["C", 0.4958, 0.3288, 0.6144], ["C", 0.665, 0.6614, 0.6137], ["C", 0.8318, 0.9966, 0.6133], ["C", 0.6665, 0.1627, 0.6139], ["C", 0.8304, 0.495, 0.6134], ["C", 0.9992, 0.8285, 0.6138], ["C", 0.999, 0.3306, 0.615], ["Si", 0.1668, 0.6665, 0.5706], ["Si", 0.3334, 0.9999, 0.5707], ["Si", 0.1661, 0.166, 0.5706], ["Si", 0.3329, 0.4993, 0.5706], ["Si", 0.4998, 0.8328, 0.5708], ["Si", 0.4987, 0.3323, 0.5707], ["Si", 0.666, 0.6653, 0.5703], ["Si", 0.8329, 0.9997, 0.5702], ["Si", 0.6666, 0.1657, 0.5707], ["Si", 0.8328, 0.4991, 0.5702], ["Si", 0.0001, 0.8324, 0.5703], ["Si", 0.9998, 0.3329, 0.5709], ["C", 0.1667, 0.5, 0.5561], ["C", 0.3333, 0.8333, 0.5561], ["C", 0.1667, 1.0, 0.5561], ["C", 0.3333, 0.3333, 0.5561], ["C", 0.5, 0.6667, 0.5561], ["C", 0.5, 0.1667, 0.5561], ["C", 0.6667, 0.5, 0.5561], ["C", 0.8333, 0.8333, 0.5561], ["C", 0.6667, 1.0, 0.5561], ["C", 0.8333, 0.3333, 0.5561], ["C", 0.0, 0.6667, 0.5561], ["C", 0.0, 0.1667, 0.5561], ["Si", 0.1667, 0.5, 0.5127], ["Si", 0.3333, 0.8333, 0.5127], ["Si", 0.1667, 1.0, 0.5127], ["Si", 0.3333, 0.3333, 0.5127], ["Si", 0.5, 0.6667, 0.5127], ["Si", 0.5, 0.1667, 0.5127], ["Si", 0.6667, 0.5, 0.5127], ["Si", 0.8333, 0.8333, 0.5127], ["Si", 0.6667, 1.0, 0.5127], ["Si", 0.8333, 0.3333, 0.5127], ["Si", 0.0, 0.6667, 0.5127], ["Si", 0.0, 0.1667, 0.5127], ["C", 0.1667, 0.6667, 0.4982], ["C", 0.3333, 0.0, 0.4982], ["C", 0.1667, 0.1667, 0.4982], ["C", 0.3333, 0.5, 0.4982], ["C", 0.5, 0.8333, 0.4982], ["C", 0.5, 0.3333, 0.4982], ["C", 0.6667, 0.6667, 0.4982], ["C", 0.8333, 0.0, 0.4982], ["C", 0.6667, 0.1667, 0.4982], ["C", 0.8333, 0.5, 0.4982], ["C", 0.0, 0.8333, 0.4982], ["C", 0.0, 0.3333, 0.4982], ["Si", 0.1667, 0.6667, 0.455], ["Si", 0.3333, 0.0, 0.455], ["Si", 0.1667, 0.1667, 0.455], ["Si", 0.3333, 0.5, 0.455], ["Si", 0.5, 0.8333, 0.455], ["Si", 0.5, 0.3333, 0.455], ["Si", 0.6667, 0.6667, 0.455], ["Si", 0.8333, 0.0, 0.455], ["Si", 0.6667, 0.1667, 0.455], ["Si", 0.8333, 0.5, 0.455], ["Si", 0.0, 0.8333, 0.455], ["Si", 0.0, 0.3333, 0.455], ["C", 1.0, 0.5, 0.4407], ["C", 0.1667, 0.8333, 0.4407], ["C", 0.0, 0.0, 0.4407], ["C", 0.1667, 0.3333, 0.4407], ["C", 0.3333, 0.6667, 0.4407], ["C", 0.3333, 0.1667, 0.4407], ["C", 0.5, 0.5, 0.4407], ["C", 0.6667, 0.8333, 0.4407], ["C", 0.5, 1.0, 0.4407], ["C", 0.6667, 0.3333, 0.4407], ["C", 0.8333, 0.6667, 0.4407], ["C", 0.8333, 0.1667, 0.4407], ["Si", 1.0, 0.5, 0.3973], ["Si", 0.1667, 0.8333, 0.3973], ["Si", 0.0, 0.0, 0.3973], ["Si", 0.1667, 0.3333, 0.3973], ["Si", 0.3333, 0.6667, 0.3973], ["Si", 0.3333, 0.1667, 0.3973], ["Si", 0.5, 0.5, 0.3973], ["Si", 0.6667, 0.8333, 0.3973], ["Si", 0.5, 1.0, 0.3973], ["Si", 0.6667, 0.3333, 0.3973], ["Si", 0.8333, 0.6667, 0.3973], ["Si", 0.8333, 0.1667, 0.3973], ["C", 0.1667, 0.6667, 0.3828], ["C", 0.3333, 0.0, 0.3828], ["C", 0.1667, 0.1667, 0.3828], ["C", 0.3333, 0.5, 0.3828], ["C", 0.5, 0.8333, 0.3828], ["C", 0.5, 0.3333, 0.3828], ["C", 0.6667, 0.6667, 0.3828], ["C", 0.8333, 0.0, 0.3828], ["C", 0.6667, 0.1667, 0.3828], ["C", 0.8333, 0.5, 0.3828], ["C", 0.0, 0.8333, 0.3828], ["C", 0.0, 0.3333, 0.3828], ["H", 0.1667, 0.6667, 0.3583], ["H", 0.3333, 0.0, 0.3583], ["H", 0.1667, 0.1667, 0.3583], ["H", 0.3333, 0.5, 0.3583], ["H", 0.5, 0.8333, 0.3583], ["H", 0.5, 0.3333, 0.3583], ["H", 0.6667, 0.6667, 0.3583], ["H", 0.8333, 0.0, 0.3583], ["H", 0.6667, 0.1667, 0.3583], ["H", 0.8333, 0.5, 0.3583], ["H", 0.0, 0.8333, 0.3583], ["H", 0.0, 0.3333, 0.3583], ["Si", 0.9999, 0.5039, 0.9971], ["Si", 0.1669, 0.8355, 0.0007], ["Si", 0.0028, 0.0078, 0.999], ["Si", 0.1701, 0.3378, 0.9996], ["Si", 0.3323, 0.6679, 0.9974], ["Si", 0.3361, 0.1746, 0.0008], ["Si", 0.503, 0.5012, 0.9995], ["Si", 0.6657, 0.8354, 0.9987], ["Si", 0.5018, 0.9999, 0.0011], ["Si", 0.6667, 0.3373, 0.0021], ["Si", 0.8361, 0.6733, 0.0006], ["Si", 0.8335, 0.1706, 0.999], ["C", 0.1666, 0.6682, 0.0131], ["C", 0.3347, 0.004, 0.0137], ["C", 0.1693, 0.1722, 0.0146], ["C", 0.3359, 0.504, 0.0135], ["C", 0.4982, 0.833, 0.0142], ["C", 0.5015, 0.3365, 0.0154], ["C", 0.667, 0.6692, 0.0145], ["C", 0.8334, 0.0037, 0.0132], ["C", 0.667, 0.1689, 0.0144], ["C", 0.8354, 0.5033, 0.0141], ["C", 0.0038, 0.8398, 0.0147], ["C", 0.0019, 0.3372, 0.0127], ["Si", 0.1663, 0.6663, 0.057], ["Si", 0.3332, 0.0005, 0.0576], ["Si", 0.1669, 0.1676, 0.0576], ["Si", 0.3341, 0.5013, 0.0571], ["Si", 0.4993, 0.8323, 0.0574], ["Si", 0.5002, 0.3342, 0.0582], ["Si", 0.6663, 0.667, 0.0574], ["Si", 0.8332, 0.0005, 0.0569], ["Si", 0.6668, 0.1666, 0.0578], ["Si", 0.8342, 0.5008, 0.0575], ["Si", 0.0007, 0.8347, 0.0576], ["Si", 0.0004, 0.3341, 0.0568], ["C", 0.1667, 0.5, 0.072], ["C", 0.3333, 0.8333, 0.072], ["C", 0.1667, 1.0, 0.072], ["C", 0.3333, 0.3333, 0.072], ["C", 0.5, 0.6667, 0.072], ["C", 0.5, 0.1667, 0.072], ["C", 0.6667, 0.5, 0.072], ["C", 0.8333, 0.8333, 0.072], ["C", 0.6667, 1.0, 0.072], ["C", 0.8333, 0.3333, 0.072], ["C", 0.0, 0.6667, 0.072], ["C", 0.0, 0.1667, 0.072], ["Si", 0.1667, 0.5, 0.1154], ["Si", 0.3333, 0.8333, 0.1154], ["Si", 0.1667, 1.0, 0.1154], ["Si", 0.3333, 0.3333, 0.1154], ["Si", 0.5, 0.6667, 0.1154], ["Si", 0.5, 0.1667, 0.1154], ["Si", 0.6667, 0.5, 0.1154], ["Si", 0.8333, 0.8333, 0.1154], ["Si", 0.6667, 1.0, 0.1154], ["Si", 0.8333, 0.3333, 0.1154], ["Si", 0.0, 0.6667, 0.1154], ["Si", 0.0, 0.1667, 0.1154], ["C", 0.1667, 0.6667, 0.1299], ["C", 0.3333, 0.0, 0.1299], ["C", 0.1667, 0.1667, 0.1299], ["C", 0.3333, 0.5, 0.1299], ["C", 0.5, 0.8333, 0.1299], ["C", 0.5, 0.3333, 0.1299], ["C", 0.6667, 0.6667, 0.1299], ["C", 0.8333, 0.0, 0.1299], ["C", 0.6667, 0.1667, 0.1299], ["C", 0.8333, 0.5, 0.1299], ["C", 0.0, 0.8333, 0.1299], ["C", 0.0, 0.3333, 0.1299], ["Si", 0.1667, 0.6667, 0.1731], ["Si", 0.3333, 0.0, 0.1731], ["Si", 0.1667, 0.1667, 0.1731], ["Si", 0.3333, 0.5, 0.1731], ["Si", 0.5, 0.8333, 0.1731], ["Si", 0.5, 0.3333, 0.1731], ["Si", 0.6667, 0.6667, 0.1731], ["Si", 0.8333, 0.0, 0.1731], ["Si", 0.6667, 0.1667, 0.1731], ["Si", 0.8333, 0.5, 0.1731], ["Si", 0.0, 0.8333, 0.1731], ["Si", 0.0, 0.3333, 0.1731], ["C", 1.0, 0.5, 0.1874], ["C", 0.1667, 0.8333, 0.1874], ["C", 0.0, 0.0, 0.1874], ["C", 0.1667, 0.3333, 0.1874], ["C", 0.3333, 0.6667, 0.1874], ["C", 0.3333, 0.1667, 0.1874], ["C", 0.5, 0.5, 0.1874], ["C", 0.6667, 0.8333, 0.1874], ["C", 0.5, 1.0, 0.1874], ["C", 0.6667, 0.3333, 0.1874], ["C", 0.8333, 0.6667, 0.1874], ["C", 0.8333, 0.1667, 0.1874], ["Si", 1.0, 0.5, 0.2308], ["Si", 0.1667, 0.8333, 0.2308], ["Si", 0.0, 0.0, 0.2308], ["Si", 0.1667, 0.3333, 0.2308], ["Si", 0.3333, 0.6667, 0.2308], ["Si", 0.3333, 0.1667, 0.2308], ["Si", 0.5, 0.5, 0.2308], ["Si", 0.6667, 0.8333, 0.2308], ["Si", 0.5, 1.0, 0.2308], ["Si", 0.6667, 0.3333, 0.2308], ["Si", 0.8333, 0.6667, 0.2308], ["Si", 0.8333, 0.1667, 0.2308], ["C", 0.1667, 0.6667, 0.2453], ["C", 0.3333, 0.0, 0.2453], ["C", 0.1667, 0.1667, 0.2453], ["C", 0.3333, 0.5, 0.2453], ["C", 0.5, 0.8333, 0.2453], ["C", 0.5, 0.3333, 0.2453], ["C", 0.6667, 0.6667, 0.2453], ["C", 0.8333, 0.0, 0.2453], ["C", 0.6667, 0.1667, 0.2453], ["C", 0.8333, 0.5, 0.2453], ["C", 0.0, 0.8333, 0.2453], ["C", 0.0, 0.3333, 0.2453], ["H", 0.1667, 0.6667, 0.2698], ["H", 0.3333, 0.0, 0.2698], ["H", 0.1667, 0.1667, 0.2698], ["H", 0.3333, 0.5, 0.2698], ["H", 0.5, 0.8333, 0.2698], ["H", 0.5, 0.3333, 0.2698], ["H", 0.6667, 0.6667, 0.2698], ["H", 0.8333, 0.0, 0.2698], ["H", 0.6667, 0.1667, 0.2698], ["H", 0.8333, 0.5, 0.2698], ["H", 0.0, 0.8333, 0.2698], ["H", 0.0, 0.3333, 0.2698], ["N", 0.3978, 0.89, 0.7847], ["O", 0.3129, 0.3764, 0.909], ["Hf", 0.3497, 0.521, 0.8713], ["O", 0.7011, 0.5011, 0.7249], ["Hf", 0.1595, 0.6493, 0.9268], ["N", 0.7501, 0.772, 0.8446], ["Hf", 0.3813, 0.7062, 0.7608], ["Hf", 0.4574, 0.2774, 0.824], ["Hf", 0.3527, 0.0261, 0.9367], ["N", 0.8438, 0.815, 0.724], ["O", 0.8821, 0.4971, 0.7744], ["Al", 0.8309, 0.1508, 0.7061], ["O", 0.1673, 0.5998, 0.7894], ["O", 0.6794, 0.8243, 0.6656], ["N", 0.9693, 0.0286, 0.7866], ["Hf", 0.5842, 0.6424, 0.8127], ["Hf", 0.7854, 0.4265, 0.8161], ["O", 0.9002, 0.1045, 0.8428], ["O", 0.0331, 0.7207, 0.9004], ["Hf", 0.1519, 0.1833, 0.7628], ["N", 0.3383, 0.8671, 0.9072], ["Hf", 0.2742, 0.989, 0.7672], ["O", 0.0784, 0.3227, 0.7797], ["O", 0.9902, 0.1545, 0.8973], ["O", 0.0541, 0.9364, 0.8532], ["N", 0.1883, 0.0344, 0.7278], ["Hf", 0.6768, 0.6709, 0.937], ["O", 0.2404, 0.7984, 0.8388], ["O", 0.5694, 0.008, 0.8405], ["O", 0.8149, 0.2898, 0.8916], ["Hf", 0.2125, 0.9215, 0.8736], ["O", 0.8245, 0.1894, 0.9614], ["O", 0.6221, 0.4758, 0.8037], ["N", 0.3224, 0.6565, 0.957], ["Hf", 0.588, 0.0799, 0.7716], ["O", 0.9717, 0.1251, 0.7227], ["N", 0.1787, 0.4015, 0.8428], ["O", 0.6596, 0.3255, 0.6645], ["O", 0.1764, 0.3273, 0.6669], ["Al", 0.8309, 0.8113, 0.6836], ["O", 0.9952, 0.5119, 0.6655], ["O", 0.5266, 0.1986, 0.9155], ["N", 0.8373, 0.8166, 0.9054], ["N", 0.4711, 0.1023, 0.7385], ["O", 0.6802, 0.9852, 0.7217], ["Hf", 0.8096, 0.9519, 0.8766], ["Al", 0.2088, 0.4678, 0.805], ["O", 0.4951, 0.9891, 0.963], ["Hf", 0.8284, 0.6506, 0.8777], ["O", 0.479, 0.6753, 0.7219], ["Hf", 0.3484, 0.4942, 0.6968], ["Hf", 0.5147, 0.8469, 0.9302], ["O", 0.4782, 0.6552, 0.9097], ["O", 0.1464, 0.5022, 0.8969], ["O", 0.3348, 0.8279, 0.7178], ["Hf", 0.8485, 0.6558, 0.749], ["Hf", 0.7917, 0.922, 0.7561], ["N", 0.4974, 0.9969, 0.6686], ["Hf", 0.5241, 0.8465, 0.6913], ["Al", 0.4215, 0.8501, 0.8272], ["N", 0.0214, 0.0279, 0.9603], ["Hf", 0.3677, 0.0329, 0.6997], ["N", 0.9932, 0.505, 0.9567], ["Hf", 0.8189, 0.3385, 0.9368], ["Al", 0.9183, 0.1722, 0.8048], ["O", 0.1745, 0.8335, 0.6668], ["Hf", 0.939, 0.8559, 0.8161], ["Hf", 0.802, 0.4482, 0.695], ["O", 0.8983, 0.3202, 0.8241], ["O", 0.1732, 0.839, 0.9616], ["O", 0.1891, 0.3473, 0.9615], ["N", 0.6487, 0.829, 0.96], ["O", 0.3102, 0.1495, 0.6672], ["O", 0.646, 0.3267, 0.8518], ["O", 0.8304, 0.6614, 0.6654], ["N", 0.9252, 0.6297, 0.8339], ["N", 0.2929, 0.1633, 0.7904], ["Hf", 0.164, 0.6691, 0.6928], ["O", 0.8365, 0.1514, 0.6663], ["O", 0.077, 0.8115, 0.7852], ["Hf", 0.5936, 0.1429, 0.8742], ["O", 0.35, 0.1898, 0.9626], ["O", 0.7915, 0.1182, 0.7747], ["O", 0.1954, 0.54, 0.7262], ["O", 0.9939, 0.6173, 0.7223], ["Hf", 0.0016, 0.8533, 0.9365], ["Hf", 0.1418, 0.1816, 0.928], ["N", 0.5014, 0.4878, 0.9596], ["N", 0.8445, 0.6923, 0.9623], ["O", 0.2599, 0.3158, 0.7233], ["O", 0.4381, 0.6961, 0.8384], ["O", 0.9811, 0.974, 0.6654], ["N", 0.6855, 0.5069, 0.9082], ["O", 0.777, 0.7361, 0.7827], ["O", 0.6572, 0.9828, 0.8968], ["O", 0.4587, 0.4559, 0.8448], ["O", 0.3747, 0.5383, 0.785], ["Al", 0.098, 0.6942, 0.8124], ["O", 0.5894, 0.8049, 0.7777], ["Hf", 0.0009, 0.4376, 0.7504], ["Hf", 0.9939, 0.3071, 0.8672], ["Hf", 0.1346, 0.1376, 0.6952], ["N", 0.8492, 0.3174, 0.7203], ["N", 0.3309, 0.6551, 0.6687], ["O", 0.6624, 0.3393, 0.9637], ["O", 0.5924, 0.2273, 0.7977], ["Al", 0.349, 0.5019, 0.9414], ["Al", 0.5469, 0.3643, 0.935], ["N", 0.1894, 0.0289, 0.9117], ["O", 0.4877, 0.4955, 0.6664], ["O", 0.3867, 0.1076, 0.8565]]}, "definitions": "The barrier for holes is the channel's valence edge less the insulator's, and that for electrons is the insulator's conduction edge less the channel's. By our own rule, the glass's valence edge passes over one filled level for every 20 anions, which in oxides usually puts it 0.2 to 0.7 eV under the highest, and with nitrogen can put it further. Its conduction edge passes over up to as many empty levels that are spread over fewer than ten atoms.", "run_times": ["r²SCAN and HSE06 on the channel's crystal (8 atoms): 8 s on 16 vCPUs (Intel Xeon).", "melt, quench and vibrations of the glass with PET-MAD, 6 runs (106 atoms): 945 to 2,847 s each on 4 vCPUs (AMD EPYC, Intel Xeon).", "r²SCAN relaxation of the glass in the DFT code, 6 runs (106 atoms): 215 to 670 s each on 16 vCPUs (AMD EPYC, Intel Xeon).", "levels of the glass in the DFT code, once with HSE06 and twice with dielectric-dependent PBE0, 6 runs (106 atoms): 436 to 1,176 s each on 16 vCPUs (AMD EPYC, Intel Xeon).", "melt and quench of the insulator on the channel with PET-MAD, 10 runs (279 atoms): 593 to 1,929 s each on 16 vCPUs (AMD EPYC, Intel Xeon).", "r²SCAN relaxation of the stack in the DFT code, 10 runs (375 atoms): 245 to 558 s each on 16 vCPUs (AMD EPYC, Intel Xeon)."]}